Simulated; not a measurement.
{"material": "amorphous Hf₆₄Sr₃₆ oxide", "nominal_atomic_percent": {"Hf": 24.24, "O": 62.12, "Sr": 13.64}, "how_its_cells_were_made": "The learned potential PET-MAD-S 1.6 cooled 6 melts of about 99 atoms (starting temperature 4400 to 4500 K) at 97 to 290 K/ps, with its pressure corrected to DFT's, to 45% of their starting temperature, and then to 300 K in a few ps. VASP, in r²SCAN+rVV10 without spin, then relaxed each glass's atoms and volume at 0 K. Springs kept the hot anions from pairing. So fast a quench leaves more disorder than a real glass has, and the composition may really crystallise or unmix.", "cells": 6, "density": {"method": "The volume that VASP's r²SCAN+rVV10 gave after the learned potential's quench.", "known_error": "It was 4% from the measured density (root mean square) in 45 oxide glasses and dense films.", "g_per_cm3": 7.45}, "thermal_conductivity": {"method": "Calculated by the harmonic theory of Allen and Feldman, in r²SCAN+rVV10 without spin, by our plane-wave PAW DFT code. That relaxed each cell's atoms again at its volume, to 0.003 eV/Å, and found its force constants by perturbation theory, at 500 eV and Γ. They were interpolated to 4×4×4 wavevectors, with the long-ranged forces of the Born charges. A mode's diffusivity sums its couplings to the others by the heat flux, and we gave that sum's delta function a Gaussian's standard deviation of 0.96 to 1 meV, which is four spacings of the lower half of the modes. The modes have Bose–Einstein statistics, and the structure is frozen at every temperature. Anharmonicity, the long free paths of sound waves, any electrons' heat and a film's interfaces are left out.", "known_error": "It usually reads low, and it failed its check on films. For about 55 bulk oxide glasses at room temperature, it gave a median 0.8 of the measured value, and 0.65 to 1.1 for eight in ten. About a quarter of those were measured as diffusivities, which we multiplied by our own heat capacities. For 19 oxide and nitride films the median was 0.8 too, but that range was 0.5 to 1.6, and it predicted the changes between one laboratory's films no better than assuming none. In–Zn and In–Ga–Zn oxides read 0.45 to 0.75, and no oxide of Hf or Zr could be checked. Other temperatures are nearly unchecked, and the cold values can be much lower still, as Si₃N₄'s was at 100 K.", "numerical_tests": "In tests on three to fourteen oxide cells each, other k-points, a higher cutoff or HSE06 moved the value at 300 K by under 2%. Twice the atoms moved Al₂O₃'s by 2%, and SiO₂'s by −1 ± 8%. VASP's force constants, with our own sum, agreed within 3% in two cells.", "cautions": ["Some of these results are doubtful; see the notes after them."], "at_300_k_w_per_m_k": 0.695, "its_standard_error_over_the_cells": 0.007, "by_cell_at_300_k_w_per_m_k": {"1": 0.709, "2": 0.683, "3": 0.672, "4": 0.715, "5": 0.7, "6": 0.691}, "thermal_diffusivity_at_300_k_mm2_per_s": 0.309, "by_temperature_w_per_m_k": {"100 K": 0.386, "150 K": 0.506, "200 K": 0.592, "250 K": 0.653, "300 K": 0.695, "400 K": 0.747, "500 K": 0.775, "600 K": 0.792}, "notes_on_the_results": {"cautions": ["In cells 4 and 5, some interpolated modes away from Γ are imaginary, and are left out."]}}, "minimum_thermal_conductivity": {"method": "Cahill and Pohl's formula, for comparison, with the speeds of sound from Voigt's averages of VASP's r²SCAN+rVV10 elastic constants. For those a learned potential proposed how the ions follow a strain.", "known_error": "For about 75 oxides and nitrides, the value at 300 K was a median 1.0 times the measured one, and 0.7 to 1.6 for eight in ten. Such cells' Young's moduli average about a fifth under the measured ones, so the speeds are probably a tenth low.", "longitudinal_and_transverse_speeds_km_per_s": [4.36, 2.27], "at_300_k_w_per_m_k": 0.77, "at_high_temperature_w_per_m_k": 0.83}, "thermodynamics": {"method": "Our harmonic sums over the same r²SCAN+rVV10 modes of our DFT code, at constant volume.", "known_error": "They weren't checked against measurements. They leave out anharmonicity, expansion, the glass transition and the configurational entropy.", "heat_capacity_j_per_g_k": {"100 K": 0.142, "150 K": 0.201, "200 K": 0.246, "250 K": 0.279, "300 K": 0.302, "400 K": 0.332, "500 K": 0.348, "600 K": 0.358}, "vibrational_entropy_at_300_k_j_per_k_and_mole_of_atoms": 22.8, "zero_point_energy_mev_per_atom": 61.0}, "vibrations": {"method": "Our sums over the same harmonic r²SCAN+rVV10 modes and Allen–Feldman diffusivities of our DFT code, with the cells pooled. A participation ratio is 1 where all atoms share a mode's energy equally.", "known_error": "They weren't checked against measurements. In four cells of various glasses, VASP's wavenumbers agreed within about 5 cm⁻¹ (root mean square). So small a cell describes the lowest band poorly, and overstates a localised mode's participation ratio.", "columns": ["per cent of the modes", "their mean diffusivity in mm²/s", "per cent of the conductivity at 300 K", "their mean participation ratio at Γ", "per cent of the infrared intensity at Γ, by the Born charges of every cell"], "by_wavenumber_per_cm": {"0 to 50": [2.8, 0.702, 7.9, 0.19, 0.3], "50 to 100": [10.1, 0.451, 18.5, 0.27, 1.2], "100 to 150": [12.5, 0.359, 17.9, 0.29, 1.9], "150 to 200": [10.4, 0.304, 12.2, 0.32, 3.5], "200 to 250": [8.3, 0.205, 6.4, 0.34, 5.0], "250 to 300": [6.7, 0.215, 5.1, 0.31, 10.6], "300 to 350": [6.8, 0.266, 6.1, 0.28, 17.5], "350 to 400": [6.4, 0.274, 5.6, 0.29, 13.7], "400 to 450": [6.3, 0.278, 5.1, 0.27, 10.9], "450 to 500": [6.5, 0.262, 4.6, 0.26, 9.5], "500 to 550": [6.2, 0.241, 3.7, 0.24, 10.6], "550 to 600": [5.5, 0.253, 3.1, 0.24, 6.4], "600 to 650": [3.3, 0.246, 1.6, 0.22, 4.1], "650 to 700": [2.8, 0.231, 1.2, 0.22, 1.5], "700 to 750": [2.9, 0.15, 0.7, 0.16, 1.6], "750 to 800": [1.8, 0.092, 0.3, 0.09, 1.0], "800 to 850": [0.8, 0.04, 0.0, 0.04, 0.7]}}, "dielectric_response": {"method": "Perturbation theory in r²SCAN+rVV10 by our DFT code, on a shifted 2×2×2 mesh, with the ions' part from the harmonic modes at Γ. One soft mode can dominate that part in a cell, so these are medians over every cell.", "known_error": "These weren't themselves checked against measurements. In 356 oxide cells both constants were a median 2% above those of a method in VASP, whose static constant erred by about 25% against measured oxides. That one was 1.6 to 1.8 times too high for five of nine films with much La or Zr, and only 0.4 to 0.6 of the four highest measured constants, those of Nb₂O₅, SrTa₂O₆, LaLuO₃ and a bismuth borate.", "electronic_dielectric_constant": 3.77, "static_dielectric_constant": 17.1, "mean_born_charges_e": {"Hf": 4.59, "O": -2.35, "Sr": 2.55}}, "notes_on_the_results": {"remarks": ["1 of the 6 melts showed Bragg peaks at first, and ended amorphous only when cooled again, faster."]}, "run_times": ["r²SCAN+rVV10 relaxation, perturbation theory with a field and Allen–Feldman sums in our DFT code, 6 runs (98 to 100 atoms): 616 to 1,174 s each on 16 vCPUs (AMD EPYC)."]}